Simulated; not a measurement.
{"formula": "DyCu2Si2", "space_group": "I4/mmm", "property": "plasma frequency and Fermi velocity", "method": {"name": "r²SCAN", "program": "Our DFT code and BoltzTraP2 26.3.1", "known_error": "In our tests on 28 metals, its plasma frequencies missed the measured ones by 13% in the median and were mostly too high, most of all in the magnets Fe and FeSn, at 1.7 and 2.6 times the measured."}, "notes": ["BoltzTraP2 interpolated the bands from 625 irreducible k-points. The sums over the Fermi surface are at 300 K, without spin–orbit coupling. The plasma frequency is Drude's, unscreened. All electrons are taken to have one mean free path λ, which isn't calculated. Correlations that make electrons heavier are left out.", "The remaining notes are on the crystal's structure and ground state.", "Dy is calculated as trivalent, with its 4f electrons held in the core, so their moment and levels are left out. Its PAW file is pslibrary's, regenerated with an added f projector that was set by agreement with VASP."], "values": {"plasma_frequency_eV": 5.07, "rms_fermi_velocity_1e5_m_per_s": 8.08, "resistivity_times_mean_free_path_1e-16_ohm_m2": 15.9, "lowest_plasma_frequency_eV": 5.03, "highest_plasma_frequency_eV": 5.09, "resistivity_times_mean_free_path_along_best_axis_1e-16_ohm_m2": 14.2, "resistivity_times_mean_free_path_along_worst_axis_1e-16_ohm_m2": 17.0}, "structure": {"cell": {"a": 3.954, "c": 9.9}, "sites": [["Dy", "2a", 0, 0, 0], ["Cu", "4d", 0, 0.5, 0.25], ["Si", "4e", 0, 0, 0.3817]], "relaxed_in": "r²SCAN", "starting_structure": "a calculated one from the Materials Project"}, "ground_state": {"method": "r²SCAN", "program": "our DFT code", "energy_above_hull_meV_per_atom": 0, "magnetic_order_without_4f_moments": "none"}, "notes_on_the_results": {"notes": ["The plasma frequency is 5.09 eV in the ab plane and 5.03 along c, with a root mean square of 5.07.", "The resistivity times λ is 17.0 × 10⁻¹⁶ Ω m² in the ab plane and 14.2 along c, with a harmonic mean of 15.9."]}, "run_times": {"this_property": ["Our DFT code, r²SCAN single point with band energies, 4 runs (5 atoms, 576 k-points): from 9 s (bands at 100 k-points) to 11 s (bands at 320 k-points) on 4 vCPUs (AMD EPYC), summing to 40 s.", "Our DFT code, r²SCAN single point with band energies (5 atoms, 576 k-points, bands at 625 k-points): 6 s on 16 vCPUs (AMD EPYC).", "BoltzTraP2, band interpolation and Boltzmann transport, 3 runs (5 atoms, 2 bands): from 8 s (100 irreducible k-points) to 9 s (625 irreducible k-points) on 4 vCPUs (Intel Xeon), summing to 25 s.", "Together these used 5.9 vCPU-minutes."]}}